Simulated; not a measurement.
{"formula": "SrSnVO5", "space_group": "C2/c", "property": "Bader charges", "method": {"name": "r²SCAN+U (U = 1 eV on V), with Bader's analysis of the density", "program": "our DFT code", "known_error": "In our tests on over 100 crystals, our DFT code's and VASP's mean charges of an element differed by 0.01 e in the median, and by about 0.3 e at most, in perchlorates, where our DFT code's match a calculation with all the electrons."}, "notes": ["Sites are numbered by element in the order of the structure's list, and are given only where an element's atoms differ by 0.05 e or more.", "A Bader charge is not an oxidation state: in a salt it's usually smaller, and in an alloy it also counts how the atoms share the space.", "Our own script averages the atoms' charges, and gives any maximum of the density on a bond between two like atoms of a non-metal or metalloid to those atoms.", "The values leave out spin–orbit coupling.", "The remaining notes are on the crystal's structure and ground state.", "r²SCAN+U can choose the wrong magnetic order, or give one to a crystal that really has none.", "A U can give moments to a compound with one d electron that really has none, as it does the metal SrVO₃, and VO₂, whose ions really pair."], "structure": {"cell": {"a": 6.817, "b": 9.485, "c": 7.347, "beta": 111.8}, "sites": [["Sr", "4e", 0, 0.332, 0.25], ["Sn", "4a", 0, 0, 0], ["V", "4e", 0, 0.6808, 0.25], ["O", "4e", 0, 0.0769, 0.25], ["O", "8f", 0.1003, 0.2029, 0.6107], ["O", "8f", 0.1787, 0.4372, 0.9215]], "relaxed_in": "r²SCAN+U (U = 1 eV on V)", "starting_structure": "a calculated one from the Alexandria database"}, "values": {"mean_charges_e": {"Sr": 1.66, "Sn": 2.59, "V": 2.11, "O": -1.27}, "charges_of_unlike_sites_e": {"O1": -1.32, "O2": -1.27, "O3": -1.25}, "mean_basin_volumes_Å3": {"Sr": 16.7, "Sn": 10.0, "V": 8.5, "O": 15.0}}, "ground_state": {"method": "r²SCAN+U", "program": "our DFT code", "energy_above_hull_meV_per_atom": 54, "magnetic_order": "antiferromagnetic"}, "run_times": {"this_property": ["Our DFT code, r²SCAN+U single point with Bader charges (16 atoms, 175 k-points, spin-polarised): 42 s on 16 vCPUs (AMD EPYC)."]}}